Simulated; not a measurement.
{"formula": "Tl3Cd2F7", "space_group": "I4/mmm", "property": "electric field gradients and quadrupole couplings", "method": {"name": "r²SCAN", "program": "dft", "known_error": "In our tests on 74 crystals, 83 quadrupole couplings of various elements lay typically 10% from the measured ones, and within 25% four times in five, though small ones can be far off."}, "notes": ["The gradients are for atoms at rest. Vzz is the tensor's principal value of largest size. A site's number counts its element's sites in the structure's order.", "Spin–orbit coupling is left out, which can move the gradients at and beside Tl. In our tests it moved some heavy elements' by next to nothing, and Bi's in Bi₂Se₃ by over half.", "We haven't compared a gradient at Tl1 and Tl2 with measurement, so the known error doesn't cover it.", "The remaining notes are on the crystal's structure and ground state.", "Without spin–orbit coupling, the gap in r²SCAN of a halide of Tl or Pb is typically about 10% too narrow.", "With spin–orbit coupling a gap in r²SCAN is usually too narrow, so it needn't be nearer the real one than the gap without."], "structure": {"cell": {"a": 4.41, "c": 22.391}, "sites": [["Tl", "2a", 0, 0, 0], ["Tl", "4e", 0, 0, 0.1866], ["Cd", "4e", 0, 0, 0.401], ["F", "2b", 0, 0, 0.5], ["F", "4e", 0, 0, 0.3023], ["F", "8g", 0, 0.5, 0.0963]], "relaxed_in": "r²SCAN", "starting_structure": "a calculated one, made by putting other elements into a structure from the Materials Project or the Crystallography Open Database and relaxing it with the learned potential PET-OMat"}, "values": {"sites": {"Tl1": {"Vzz_1e21_V_per_m2": 0.39, "asymmetry": 0.0}, "Tl2": {"Vzz_1e21_V_per_m2": -9.92, "asymmetry": 0.0}, "Cd": {"Vzz_1e21_V_per_m2": -0.95, "asymmetry": 0.0, "Vzz_axis": "along c (towards a neighbouring F)"}, "F1": {"Vzz_1e21_V_per_m2": 7.25, "asymmetry": 0.0}, "F2": {"Vzz_1e21_V_per_m2": 4.63, "asymmetry": 0.0}, "F3": {"Vzz_1e21_V_per_m2": 7.08, "asymmetry": 0.04}}}, "ground_state": {"method": "r²SCAN", "program": "dft", "energy_above_hull_meV_per_atom": 18, "magnetic_order": "none"}, "run_times": {"this_property": ["r²SCAN single point with electric field gradients (12 atoms, 243 k-points): 15 s on 4 vCPUs (Intel Xeon)."]}}